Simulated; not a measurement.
{"series": "Capture at the levels of Sc_Hf–W_Hf in Hf₀.₅Zr₀.₅O₂ in hafnia's polar orthorhombic form, with Hf and Zr in alternate (001) planes", "what_changes": "the charge", "about": "These values are gathered from the members' own records, and the series may have further members that aren't given here. A pair of members is compared in the methods that have both. The methods disagree on it if two put it in opposite orders, each by more than any stated margin, and it's otherwise too close to tell if one is within that margin. Signs are counted likewise. A percentage is null where the mean size is within the margin. Agreement between methods doesn't show that they're right.", "quantities": [{"quantity": "the level above the valence band, in eV", "methods_and_checks": ["DFT, in supercells of 120 to 224 sites, with the screened hybrid HSE06, r²SCAN with 1/ε∞ of exact exchange (DD-r²SCAN), the middle-range hybrid HISS and plain r²SCAN. Each has its own band edges and its own curves, along the line between the two charges' minima. A small v is a vacancy. HSE06's levels passed their lab check, missing 55 measured ones, mostly in Si, Ge and GaN, by 0.13 eV on average (10% of the gap), while HISS's and r²SCAN's failed it. HSE06's differences within a host missed by 0.14 eV, nearly their own mean size, its only three in oxides were about 0.4 eV too shallow, and no gate oxide or silicon nitride was checked."], "members": [{"member": "(+2/+1)", "note": "Its own record has further notes. It's outside the gap in r²SCAN.", "HSE06": 0.47, "DD-r²SCAN": 0.89, "r²SCAN": -0.19}, {"member": "(+1/0)", "note": "Its own record has further notes.", "HSE06": 3.28, "DD-r²SCAN": 3.56, "HISS": 3.64, "r²SCAN": 2.66}, {"member": "(0/-1)", "HSE06": 3.65, "DD-r²SCAN": 3.89, "HISS": 4.09, "r²SCAN": 2.96}, {"member": "(-1/-2)", "note": "Its own record has further notes.", "HSE06": 4.82, "DD-r²SCAN": 5.16, "HISS": 5.45, "r²SCAN": 4.09}, {"member": "(-2/-3)", "note": "-3 is never the stable charge. Its own record has further notes.", "HSE06": 5.16, "DD-r²SCAN": 5.61, "HISS": 6.03, "r²SCAN": 4.24}]}, {"quantity": "the mean of the two charges' relaxation energies, in eV", "methods_and_checks": ["DFT, in supercells of 120 to 224 sites, with the screened hybrid HSE06, r²SCAN with 1/ε∞ of exact exchange (DD-r²SCAN), the middle-range hybrid HISS and plain r²SCAN. Each has its own band edges and its own curves, along the line between the two charges' minima. A small v is a vacancy. These missed their lab check: 20 in HSE06, mostly in GaN, were too large by 0.17 eV on average (53% of their mean), as an offset and not a factor, though changes within a host were good to 28%."], "members": [{"member": "(+2/+1)", "note": "Its own record has further notes. HSE06's, DD-r²SCAN's and r²SCAN's rest on an extended curve.", "HSE06": 1.19, "DD-r²SCAN": 1.29, "HISS": 1.41}, {"member": "(+1/0)", "note": "Its own record has further notes.", "HISS": 1.06, "r²SCAN": 0.87}, {"member": "(0/-1)", "HSE06": 0.93, "HISS": 1.02, "r²SCAN": 0.84}, {"member": "(-1/-2)", "note": "Its own record has further notes. HSE06's, DD-r²SCAN's and r²SCAN's rest on an extended curve.", "HSE06": 1.32, "DD-r²SCAN": 1.39, "HISS": 1.44, "r²SCAN": 1.2}, {"member": "(-2/-3)", "note": "-3 is never the stable charge. Its own record has further notes. HSE06's, DD-r²SCAN's, HISS's and r²SCAN's rest on an extended curve.", "HSE06": 1.1, "DD-r²SCAN": 1.15, "HISS": 1.18}]}, {"quantity": "the classical barrier to capturing an electron, in eV, where the level is in the gap and the curves give one under 2.5", "methods_and_checks": ["DFT, in supercells of 120 to 224 sites, with the screened hybrid HSE06, r²SCAN with 1/ε∞ of exact exchange (DD-r²SCAN), the middle-range hybrid HISS and plain r²SCAN. Each has its own band edges and its own curves, along the line between the two charges' minima. A small v is a vacancy. These missed their lab check: half of 16 in HSE06 were 0.12 to 2.3 eV where the measured activation energy is under 0.09, so a high one doesn't show that the real capture is slow."], "members": [{"member": "(+2/+1)", "note": "Its own record has further notes. HSE06's is over 2.5."}, {"member": "(+1/0)", "note": "Its own record has further notes. HSE06's, HISS's and r²SCAN's rest on an extended curve."}, {"member": "(0/-1)"}, {"member": "(-1/-2)", "note": "Its own record has further notes. HSE06's, DD-r²SCAN's, HISS's and r²SCAN's rest on an extended curve.", "HSE06": 0.06, "DD-r²SCAN": 0.01, "HISS": 0.04}, {"member": "(-2/-3)", "note": "-3 is never the stable charge. Its own record has further notes. DD-r²SCAN's rests on an extended curve.", "HSE06": 0.09, "DD-r²SCAN": 0.03}]}, {"quantity": "the classical barrier to capturing a hole, in eV, where the level is in the gap and the curves give one under 2.5", "methods_and_checks": ["DFT, in supercells of 120 to 224 sites, with the screened hybrid HSE06, r²SCAN with 1/ε∞ of exact exchange (DD-r²SCAN), the middle-range hybrid HISS and plain r²SCAN. Each has its own band edges and its own curves, along the line between the two charges' minima. A small v is a vacancy. These missed their lab check: half of 16 in HSE06 were 0.12 to 2.3 eV where the measured activation energy is under 0.09, so a high one doesn't show that the real capture is slow."], "members": [{"member": "(+2/+1)", "note": "Its own record has further notes. DD-r²SCAN's rests on an extended curve.", "DD-r²SCAN": 0.03, "HISS": 0.03}, {"member": "(+1/0)", "note": "Its own record has further notes."}, {"member": "(0/-1)", "note": "HSE06's and r²SCAN's rest on an extended curve."}, {"member": "(-1/-2)", "note": "Its own record has further notes. HSE06's is over 2.5."}, {"member": "(-2/-3)", "note": "-3 is never the stable charge. Its own record has further notes. HSE06's is over 2.5."}]}]}